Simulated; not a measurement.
{"formula": "HfFe4B", "space_group": "P6/mmm", "property": "orbital make-up of the electronic states", "method": {"name": "r²SCAN, with Löwdin's projections of the states", "program": "our DFT code", "known_error": "In our tests on 61 crystals, our DFT code and VASP agreed within 0.05 eV on a centre and 1 point on a share nine times in ten, but another choice of orbitals often changes a share by 10 to 60% of itself, and typically moves a centre by 0.1 eV, or by 0.3 for an early metal's d and 0.7 for a metal's p."}, "notes": ["Our DFT code projects the states on free atoms' orbitals, made orthogonal by Löwdin's method, and our own script averages over energy, so counts and shares are approximate.", "A shell's centre is the mean energy of the middle 80% of its filled states, over all its element's atoms, and its marks are the means around their 10% and 90% points. Its count includes its share of the bonds, so a formally empty shell has one too.", "Energies are from the Fermi level, and states are counted down to −12 eV, or −17 for Hf 5d and B 2p. A shell may have gaps between its marks, so its centre is a mean and needn't be a level. Weight in a distant band can pull a mark far out, and the centre too.", "Densities of states are of both spins, and are converged to about 5%, except beside narrow peaks and in dips. Those at the Fermi level are averaged over about 0.1 eV, so beside a steep edge they take in its tail.", "The rest of the states lies in shells that aren't named, such as most elements' outer s, or in no orbital, as between the atoms. Most metals' empty p shells aren't projected on, so their neighbours' counts and shares take in part of that weight.", "These states are calculated without spin–orbit coupling, which would split Hf 5d.", "The remaining notes are on the crystal's structure and ground state.", "r²SCAN puts the magnetic metals Cr, Fe and Co too low in energy beside many of their compounds, so one that has been made can seem unstable, most of all where that element is among its competing phases.", "r²SCAN can give a metal moments that are too large, or that the real one lacks, and can choose the wrong order."], "caution": "The crystal's structure or ground state is in some doubt; see the notes after the results.", "structure": {"cell": {"a": 4.892, "c": 7.007}, "sites": [["Hf", "1a", 0, 0, 0], ["Hf", "1b", 0, 0, 0.5], ["Fe", "2c", "1/3", "2/3", 0], ["Fe", "6i", 0.5, 0, 0.2839], ["B", "2d", "1/3", "2/3", 0.5]], "relaxed_in": "r²SCAN", "starting_structure": "a calculated one from the Alexandria database"}, "values": {"filled_shells": {"Hf 5d": {"electrons_per_atom": 3.0, "centre_eV": -2.77, "lower_mark_eV": -5.8, "upper_mark_eV": -0.8}, "Fe 3d": {"electrons_per_atom": 6.8, "centre_eV": -2.73, "lower_mark_eV": -4.8, "upper_mark_eV": -1.0}, "B 2p": {"electrons_per_atom": 2.8, "centre_eV": -4.36, "lower_mark_eV": -6.9, "upper_mark_eV": -1.4}}, "states_at_the_fermi_level_per_eV_per_atom": 0.49, "mean_states_per_eV_per_atom_in_ranges_from_the_fermi_level": {"−1.5 to 0 eV": 0.77, "−0.3 to 0 eV": 0.52, "0 to 0.3 eV": 0.47, "0 to 1.5 eV": 0.84}, "shares_at_the_fermi_level_percent": {"Fe 3d": 66, "Hf 5d": 17, "B 2p": 6, "the rest": 11}, "states_at_the_fermi_level_per_eV_per_atom_of_its_element": {"Hf 5d": 0.49, "Fe 3d": 0.49, "B 2p": 0.19}}, "ground_state": {"method": "r²SCAN", "program": "our DFT code", "energy_above_hull_meV_per_atom": 155, "magnetic_order": "ferromagnetic", "kind_of_order_is_decided_in_this_method": false}, "notes_on_the_results": {"notes": ["Within 1.5 eV of the Fermi level the density of states, per eV and atom and averaged over about 0.1 eV, is highest (1.36) at −1.20 eV. Within 1.5 eV of the Fermi level it is lowest (0.35) at −0.40 eV.", "The remaining notes are on the crystal's structure and ground state.", "The magnetic order is undecided, since the lowest states are too close to rank with confidence."]}, "run_times": {"this_property": ["Our DFT code, r²SCAN single point with density of states (12 atoms, 405 k-points, 2,560-point k-mesh for the density of states, spin-polarised): 39 s on 16 vCPUs (AMD EPYC)."]}}